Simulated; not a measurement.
{"formula": "K2AgClF6", "space_group": "P-1", "property": "orbital make-up of the electronic states", "method": {"name": "r²SCAN, with Löwdin's projections of the states", "program": "our DFT code", "known_error": "In our tests on 61 crystals, our DFT code and VASP agreed within 0.05 eV on a centre and 1 point on a share nine times in ten, but another choice of orbitals often changes a share by 10 to 60% of itself, and typically moves a centre by 0.1 eV, or by 0.3 for an early metal's d and 0.7 for a metal's p."}, "notes": ["Our DFT code projects the states on free atoms' orbitals, made orthogonal by Löwdin's method, and our own script averages over energy, so counts and shares are approximate.", "A shell's centre is the mean energy of the middle 80% of its filled states, over all its element's atoms, and its marks are the means around their 10% and 90% points. Its count includes its share of the bonds, so a formally empty shell has one too.", "What a shell has below the lowest energy that is counted, as in the 2s bands of N, O and F, is left out, so its count can be short.", "Energies are from the valence-band top, and states are counted down to −12 eV, or −17 for K 3p. A shell may have gaps between its marks, so its centre is a mean and needn't be a level. Weight in a distant band can pull a mark far out, and the centre too.", "The shares of the highest filled and the lowest empty state are means over any states that are degenerate with them. Those within 0.3 eV can differ, since a flatter band nearby can outweigh that state.", "The rest of the states lies in shells that aren't named, such as most elements' outer s, or in no orbital, as between the atoms. Most metals' empty p shells aren't projected on, so their neighbours' counts and shares take in part of that weight.", "The remaining notes are on the crystal's structure and ground state.", "r²SCAN puts Cu's and Ag's filled d levels too high, so such a compound's gap is typically 1 to 2 eV too narrow, and can close."], "structure": {"cell": {"a": 5.761, "b": 6.583, "c": 6.37, "alpha": 102.77, "beta": 107.9, "gamma": 113.26}, "sites": [["K", "2i", 0.4483, 0.2452, 0.6924], ["Ag", "1a", 0, 0, 0], ["Cl", "1g", 0, 0.5, 0.5], ["F", "2i", 0.0347, 0.8046, 0.6086], ["F", "2i", 0.2486, 0.3051, 0.0112], ["F", "2i", 0.3129, 0.0121, 0.2367]], "relaxed_in": "r²SCAN", "starting_structure": "a calculated one from the Alexandria database"}, "values": {"filled_shells": {"K 3p": {"electrons_per_atom": 6.0, "centre_eV": -10.62, "lower_mark_eV": -10.7, "upper_mark_eV": -10.6}, "Ag 4d": {"electrons_per_atom": 8.9, "centre_eV": -3.78, "lower_mark_eV": -6.0, "upper_mark_eV": -1.3}, "Cl 3p": {"electrons_per_atom": 4.6, "centre_eV": -1.53, "lower_mark_eV": -5.2, "upper_mark_eV": -0.1}, "F 2p": {"electrons_per_atom": 5.6, "centre_eV": -2.74, "lower_mark_eV": -5.2, "upper_mark_eV": -1.2}}, "shares_within_0.3_eV_of_the_valence_band_top_percent": {"Cl 3p": 63, "F 2p": 34, "Ag 4d": 2, "the rest": 1}, "shares_within_0.3_eV_of_the_conduction_band_bottom_percent": {"F 2p": 53, "Ag 4d": 44, "the rest": 3}, "shares_of_the_highest_filled_state_percent": {"Cl 3p": 57, "F 2p": 38, "Ag 4d": 5, "the rest": 1}, "shares_of_the_lowest_empty_state_percent": {"F 2p": 50, "Ag 4d": 45, "the rest": 5}}, "ground_state": {"method": "r²SCAN", "program": "our DFT code", "energy_above_hull_meV_per_atom": 24, "magnetic_order": "none"}, "notes_on_the_results": {"notes": ["The highest energy at which K 3p holds most of the states is −10.53 eV, and the next band begins 4.05 eV above that."]}, "run_times": {"this_property": ["Our DFT code, r²SCAN single point with density of states (10 atoms, 150 k-points, 1,200-point k-mesh for the density of states): 31 s on 16 vCPUs (Intel Xeon)."]}}